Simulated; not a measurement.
{"formula": "Rb2PbGeBr6", "space_group": "P2_1/c", "property": "orbital make-up of the electronic states", "method": {"name": "r²SCAN+rVV10, with Löwdin's projections of the states", "program": "our DFT code", "known_error": "In our tests on 61 crystals, our DFT code and VASP agreed within 0.05 eV on a centre and 1 point on a share nine times in ten, but another choice of orbitals often changes a share by 10 to 60% of itself, and typically moves a centre by 0.1 eV, or by 0.3 for an early metal's d and 0.7 for a metal's p."}, "notes": ["Our DFT code projects the states on free atoms' orbitals, made orthogonal by Löwdin's method, and our own script averages over energy, so counts and shares are approximate.", "A shell's centre is the mean energy of the middle 80% of its filled states, over all its element's atoms, and its marks are the means around their 10% and 90% points. Its count includes its share of the bonds, so a formally empty shell has one too.", "Energies are from the valence-band top, and states are counted down to −17 eV. A shell may have gaps between its marks, so its centre is a mean and needn't be a level. Weight in a distant band can pull a mark far out, and the centre too.", "The shares of the highest filled and the lowest empty state are means over any states that are degenerate with them. Those within 0.3 eV can differ, since a flatter band nearby can outweigh that state.", "The rest of the states lies in shells that aren't named, such as most elements' outer s, or in no orbital, as between the atoms. Most metals' empty p shells aren't projected on, so their neighbours' counts and shares take in part of that weight.", "These states are calculated without spin–orbit coupling, which would split Br 4p, Pb 6p and Rb 4p.", "The remaining notes are on the crystal's structure and ground state.", "Without spin–orbit coupling, the gap in r²SCAN+rVV10 of a compound of Pb, Bi or Po can be far wider than the real one, as it is in PbTe and Bi₂Te₃.", "With spin–orbit coupling a gap in r²SCAN+rVV10 is usually too narrow, so it needn't be nearer the real one than the gap without."], "structure": {"cell": {"a": 7.606, "b": 8.12, "c": 13.493, "beta": 124.11}, "sites": [["Rb", "4e", 0.2814, 0.0803, 0.7516], ["Pb", "2a", 0, 0, 0], ["Ge", "2d", 0.5, 0, 0.5], ["Br", "4e", 0.1686, 0.0138, 0.2597], ["Br", "4e", 0.2411, 0.6858, 0.0435], ["Br", "4e", 0.3652, 0.2053, 0.0445]], "relaxed_in": "r²SCAN+rVV10", "starting_structure": "a calculated one from the Alexandria database"}, "values": {"filled_shells": {"Rb 4p": {"electrons_per_atom": 6.0, "centre_eV": -10.55, "lower_mark_eV": -10.6, "upper_mark_eV": -10.5}, "Pb 6s": {"electrons_per_atom": 1.9, "centre_eV": -7.47, "lower_mark_eV": -9.2, "upper_mark_eV": -1.7}, "Pb 6p": {"electrons_per_atom": 1.4, "centre_eV": null, "lower_mark_eV": null, "upper_mark_eV": -2.2}, "Ge 4s": {"electrons_per_atom": 1.9, "centre_eV": -6.76, "lower_mark_eV": -9.9, "upper_mark_eV": -1.0}, "Ge 4p": {"electrons_per_atom": 1.6, "centre_eV": null, "lower_mark_eV": null, "upper_mark_eV": -2.8}, "Br 4p": {"electrons_per_atom": 5.5, "centre_eV": -2.61, "lower_mark_eV": -4.2, "upper_mark_eV": -1.7}}, "shares_within_0.3_eV_of_the_valence_band_top_percent": {"Br 4p": 64, "Ge 4s": 19, "Pb 6s": 11, "Pb 6p": 3, "Ge 4p": 2, "the rest": 1}, "shares_within_0.3_eV_of_the_conduction_band_bottom_percent": {"Pb 6p": 41, "Ge 4p": 40, "Br 4p": 7, "the rest": 12}, "shares_of_the_highest_filled_state_percent": {"Br 4p": 67, "Ge 4s": 20, "Pb 6s": 12, "the rest": 1}, "shares_of_the_lowest_empty_state_percent": {"Pb 6p": 44, "Ge 4p": 41, "Br 4p": 5, "the rest": 11}}, "ground_state": {"method": "r²SCAN+rVV10", "program": "our DFT code", "energy_above_hull_meV_per_atom": 27, "magnetic_order": "none"}, "notes_on_the_results": {"notes": ["Part of Pb 6p lies far down, among the s bands, which pull its lower mark down to −14.9 eV, and can pull its centre too, which comes out at −4.90 eV, so neither is given as a value.", "Part of Ge 4p lies far down, among the s bands, which pull its lower mark down to −14.7 eV, and can pull its centre too, which comes out at −5.04 eV, so neither is given as a value.", "The highest energy at which Rb 4p holds most of the states is −10.47 eV, and the next band begins 1.45 eV above that."]}, "run_times": {"this_property": ["Our DFT code, r²SCAN+rVV10 single point with density of states (20 atoms, 36 k-points, 280-point k-mesh for the density of states): 71 s on 16 vCPUs (Intel Xeon)."]}}